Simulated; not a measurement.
{"formula": "Cs4LaCe3Se8", "space_group": "R-3m", "property": "Bader charges", "method": {"name": "r²SCAN+rVV10, with Bader's analysis of the density", "program": "our DFT code", "known_error": "In our tests on over 100 crystals, our DFT code's and VASP's mean charges of an element differed by 0.01 e in the median, and by about 0.3 e at most, in perchlorates, where our DFT code's match a calculation with all the electrons."}, "notes": ["A Bader charge is not an oxidation state: in a salt it's usually smaller, and in an alloy it also counts how the atoms share the space.", "Our own script averages the atoms' charges, and gives any maximum of the density on a bond between two like atoms of a non-metal or metalloid to those atoms.", "The remaining notes are on the crystal's structure and ground state.", "r²SCAN leaves the 4f electron of trivalent Ce at the Fermi level, which can make an insulator a metal. A partly filled 4f shell has several states in r²SCAN, and a calculation can end in one that is up to 0.1 eV per atom above the lowest.", "r²SCAN+rVV10 can choose the wrong magnetic order, or give one to a crystal that really has none."], "caution": "The crystal's structure or ground state is in some doubt; see the notes after the results.", "structure": {"cell": {"a": 8.839, "c": 24.938}, "sites": [["Cs", "3a", 0, 0, 0], ["Cs", "9e", 0.5, 0, 0], ["La", "3b", 0, 0, 0.5], ["Ce", "9d", 0.5, 0, 0.5], ["Se", "6c", 0, 0, 0.2304], ["Se", "18h", 0.1655, 0.8345, 0.1026]], "relaxed_in": "r²SCAN+rVV10", "starting_structure": "a calculated one from the Alexandria database"}, "values": {"mean_charges_e": {"Cs": 0.77, "La": 1.86, "Ce": 1.82, "Se": -1.3}, "mean_basin_volumes_Å3": {"Cs": 38.9, "La": 22.5, "Ce": 21.8, "Se": 39.9}}, "ground_state": {"method": "r²SCAN+rVV10", "program": "our DFT code", "energy_above_hull_meV_per_atom": 0, "magnetic_order": "ferrimagnetic", "kind_of_order_is_decided_in_this_method": false}, "notes_on_the_results": {"notes": ["The remaining notes are on the crystal's structure and ground state.", "The magnetic order is undecided, since the lowest states are too close to rank with confidence.", "Beside the open 4f shell of trivalent Ce, the gap in r²SCAN+rVV10 usually opens at the 4f levels, and one of this size was typically a third of HSE06's in our tests."]}, "run_times": {"this_property": ["Our DFT code, r²SCAN+rVV10 single point with Bader charges (16 atoms, 108 k-points, spin-polarised): 2.7 min on 16 vCPUs (Intel Xeon)."]}}